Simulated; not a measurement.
{"material": "amorphous Si₆₆Zr₁₉La₁₅ oxynitride with 16% N", "nominal_atomic_percent": {"La": 5.39, "N": 10.25, "O": 53.81, "Si": 23.72, "Zr": 6.83}, "how_its_cells_were_made": "The learned potential PET-MAD-S 1.6 cooled 6 melts of about 101 atoms (starting temperature 3800 to 4200 K) at 83 to 92 K/ps, with its pressure corrected to DFT's, to 45% of their starting temperature, and then to 300 K in a few ps. VASP, in r²SCAN+rVV10 without spin, then relaxed each glass's atoms and volume at 0 K. Springs kept the hot anions from pairing. So fast a quench leaves more disorder than a real glass has, and the composition may really crystallise or unmix.", "cell": "Number 6 of 6. One cell's values scatter about the glass's.", "atoms_in_the_cell": {"La": 4, "N": 10, "O": 53, "Si": 24, "Zr": 7}, "structure": {"method": "A learned potential's quench, last relaxed in r²SCAN+rVV10 by our DFT code.", "cubic_cell_side_angstrom": 11.168, "positions_angstrom": {"La": [[3.12, 2.79, 8.57], [0.38, 2.57, 4.84], [6.24, 2.65, 2.56], [9.45, 4.81, 2.48]], "N": [[3.06, 10.0, 2.06], [8.79, 5.97, 0.05], [4.46, 2.85, 6.47], [6.76, 1.57, 5.17], [7.51, 0.55, 2.81], [6.78, 9.83, 5.08], [0.99, 9.99, 10.99], [9.94, 0.06, 9.53], [10.66, 4.02, 0.57], [0.53, 9.7, 2.69]], "O": [[9.82, 4.49, 9.12], [10.11, 8.64, 8.47], [1.84, 3.04, 1.55], [4.47, 4.98, 4.56], [1.03, 2.07, 7.33], [5.98, 5.86, 10.92], [1.68, 7.85, 8.26], [4.45, 7.3, 1.2], [7.0, 7.79, 7.38], [2.87, 6.72, 5.93], [5.0, 6.01, 7.58], [9.82, 7.35, 2.22], [3.28, 7.13, 3.49], [2.46, 5.54, 1.55], [0.24, 10.56, 7.55], [10.73, 5.51, 6.57], [9.34, 9.48, 3.65], [0.55, 1.48, 11.16], [9.15, 3.03, 6.24], [7.57, 8.27, 1.08], [8.62, 10.56, 7.34], [2.09, 1.26, 3.19], [9.56, 0.21, 0.7], [2.63, 4.09, 10.37], [4.09, 3.55, 1.52], [8.18, 3.38, 3.83], [2.74, 0.2, 7.63], [7.34, 4.12, 1.22], [7.66, 1.61, 10.3], [5.03, 11.16, 3.51], [5.28, 0.3, 7.0], [9.92, 8.52, 11.08], [9.52, 1.18, 4.66], [7.52, 10.22, 10.42], [6.87, 2.27, 7.78], [3.95, 2.68, 3.8], [4.15, 1.19, 1.52], [5.49, 7.14, 5.32], [1.82, 7.87, 1.19], [3.7, 6.88, 9.87], [4.49, 9.22, 7.65], [7.42, 5.42, 6.49], [5.74, 8.41, 10.36], [0.11, 4.76, 3.92], [0.2, 6.26, 10.3], [1.11, 0.35, 5.4], [2.21, 4.06, 5.44], [7.26, 4.06, 9.69], [3.36, 10.04, 5.45], [10.65, 2.09, 2.43], [5.1, 2.36, 9.66], [5.67, 10.19, 1.1], [0.12, 7.61, 4.38]], "Si": [[1.6, 9.49, 1.33], [3.76, 3.62, 5.15], [6.59, 0.0, 4.16], [2.82, 4.21, 0.75], [11.02, 0.04, 10.86], [10.26, 5.13, 10.54], [10.55, 8.51, 3.24], [6.65, 2.56, 9.39], [4.5, 10.82, 1.99], [3.92, 10.52, 6.87], [0.22, 2.64, 1.09], [5.81, 1.87, 6.58], [6.25, 6.53, 6.7], [6.64, 9.28, 0.21], [7.33, 5.0, 11.04], [3.18, 2.23, 2.38], [9.94, 10.21, 8.15], [4.95, 7.07, 10.84], [1.22, 0.52, 7.02], [3.02, 7.01, 1.87], [8.55, 0.28, 10.49], [4.08, 6.54, 4.81], [8.34, 2.26, 5.02], [9.01, 7.57, 0.75]], "Zr": [[6.85, 9.71, 6.95], [9.43, 0.16, 2.88], [2.15, 10.55, 3.91], [9.09, 4.69, 7.3], [3.53, 7.43, 7.95], [0.36, 8.15, 9.78], [0.9, 5.99, 5.25]]}}, "density": {"method": "The volume that VASP's r²SCAN+rVV10 gave after the learned potential's quench.", "known_error": "It was 4% from the measured density (root mean square) in 45 oxide glasses and dense films.", "g_per_cm3": 3.4}, "thermal_conductivity": {"method": "Calculated by the harmonic theory of Allen and Feldman, in r²SCAN+rVV10 without spin, by our plane-wave PAW DFT code. That relaxed the cell's atoms again at its volume, to 0.003 eV/Å, and found its force constants by perturbation theory, at 500 eV and Γ. They were interpolated to 4×4×4 wavevectors, with the long-ranged forces of the Born charges. A mode's diffusivity sums its couplings to the others by the heat flux, and we gave that sum's delta function a Gaussian's standard deviation of 1.4 meV, which is four spacings of the lower half of the modes. The modes have Bose–Einstein statistics, and the structure is frozen at every temperature. Anharmonicity, the long free paths of sound waves, any electrons' heat and a film's interfaces are left out.", "known_error": "It usually reads low, and it failed its check on films. For about 55 bulk oxide glasses at room temperature, it gave a median 0.8 of the measured value, and 0.65 to 1.1 for eight in ten. About a quarter of those were measured as diffusivities, which we multiplied by our own heat capacities. For 19 oxide and nitride films the median was 0.8 too, but that range was 0.5 to 1.6, and it predicted the changes between one laboratory's films no better than assuming none. In–Zn and In–Ga–Zn oxides read 0.45 to 0.75, and no oxide of Hf or Zr could be checked. Other temperatures are nearly unchecked, and the cold values can be much lower still, as Si₃N₄'s was at 100 K.", "at_300_k_w_per_m_k": 0.754, "along_x_y_and_z_at_300_k_w_per_m_k": [0.819, 0.785, 0.657], "by_temperature_w_per_m_k": {"100 K": 0.38, "150 K": 0.522, "200 K": 0.623, "250 K": 0.697, "300 K": 0.754, "400 K": 0.831, "500 K": 0.879, "600 K": 0.91}}, "dielectric_response": {"method": "Perturbation theory in r²SCAN+rVV10 by our DFT code, on a shifted 2×2×2 mesh, with the ions' part from the harmonic modes at Γ. One soft mode can dominate that part in a cell.", "known_error": "These weren't themselves checked against measurements. In 356 oxide cells both constants were a median 2% above those of a method in VASP, whose static constant erred by about 25% against measured oxides. That one was 1.6 to 1.8 times too high for five of nine films with much La or Zr, and only 0.4 to 0.6 of the four highest measured constants, those of Nb₂O₅, SrTa₂O₆, LaLuO₃ and a bismuth borate.", "electronic_dielectric_constant": 3.05, "static_dielectric_constant": 8.07, "mean_born_charges_e": {"La": 3.91, "N": -2.32, "O": -1.96, "Si": 3.35, "Zr": 4.44}}, "run_times": ["r²SCAN+rVV10 relaxation, perturbation theory with a field and Allen–Feldman sums in our DFT code (98 atoms): 576 s on 16 vCPUs (AMD EPYC)."]}